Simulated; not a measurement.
{"formula": "VZnSn4", "space_group": "P4/mcc", "property": "electric field gradients and quadrupole couplings", "method": {"name": "r²SCAN", "program": "dft", "known_error": "In our tests on 74 crystals, none a known magnet or with a U, 83 quadrupole couplings lay typically 10% from the measured ones, but small ones can be far off, and in four salts with nearly degenerate d orbitals Fe's Mössbauer splittings were mostly 1.6 to 3 times too large."}, "notes": ["The gradients are for atoms at rest. Vzz is the tensor's principal value of largest size. A coupling is the size of eQVzz/h, for the isotope's tabulated quadrupole moment Q (Stone, IAEA, INDC(NDS)-0833, 2021).", "Spin–orbit coupling is left out, which can move the gradients at and beside Sn. In our tests it moved some heavy elements' by next to nothing, and Bi's in Bi₂Se₃ by over half.", "The gradients are those of the magnetic state, whose order, uneven filling of the orbitals or slight distortion can give a site a gradient or an asymmetry that the structure's symmetry forbids. Where it makes a site's atoms differ, the largest is given. An NQR line leaves out the hyperfine field of that order, which would split it.", "The remaining notes are on the crystal's structure and ground state.", "r²SCAN puts grey tin, the reference for Sn, about 0.1 eV per atom too far below white tin, the metal (against the real difference in Mehl et al., arXiv:2010.07168). So a metal's formation energy can be about 0.1 eV too high for each Sn atom, as our fit to measured intermetallics also finds, with a wide scatter. That changes its energy above the hull only where elemental Sn is a competing phase."], "caution": "Some of these results are doubtful; see the notes after them.", "values": {"sites": {"V": {"Vzz_1e21_V_per_m2": -4.59, "asymmetry": 0.0, "Vzz_axis": "along c (towards a neighbouring V)", "isotope": "51V", "quadrupole_coupling_size_MHz": 5.77, "highest_NQR_line_MHz": 1.24}, "Zn": {"Vzz_1e21_V_per_m2": -0.42, "asymmetry": 0.0, "isotope": "67Zn", "quadrupole_coupling_size_MHz": 1.23, "highest_NQR_line_MHz": 0.368}, "Sn": {"Vzz_1e21_V_per_m2": -17.7, "asymmetry": 0.61}}}, "structure": {"cell": {"a": 6.863, "c": 5.559}, "sites": [["V", "2a", 0, 0, 0.25], ["Zn", "2c", 0.5, 0.5, 0.25], ["Sn", "8m", 0.1391, 0.3305, 0]], "relaxed_in": "r²SCAN", "starting_structure": "a calculated one from the Alexandria database"}, "ground_state": {"method": "r²SCAN", "program": "dft", "energy_above_hull_meV_per_atom": 149, "magnetic_order": "antiferromagnetic"}, "notes_on_the_results": {"notes": ["By Löwdin's projections, V's d orbitals hold 4.06 electrons, and dxy + dx²−y² − (dxz + dyz)/2 − dz² is −0.04, with z along the axis of Vzz. These counts move charge from anions to cations, so they compare only between sites with like neighbours, and to about 0.03 electron. A positive imbalance makes Vzz more positive, but uneven p orbitals, which aren't counted, often outweigh it.", "At Zn and Sn, a coarser mesh of k-points may change the gradient by up to a quarter, or by 0.04 × 10²¹ V/m² where it is small.", "The remaining notes are on the crystal's structure and ground state.", "Only some starts reach its moments, and DFT often gives such a metal moments that the real one lacks, so this one's may not be real."]}, "run_times": {"this_property": ["r²SCAN single point with electric field gradients, 2 runs (12 atoms, spin-polarised): 39 s (350 k-points) and 1.8 min (700 k-points) on 16 vCPUs (Intel Xeon).", "r²SCAN single point (12 atoms, 350 k-points, spin-polarised): 50 s on 16 vCPUs (Intel Xeon).", "Together these used 52 vCPU-minutes."]}}